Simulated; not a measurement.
{"formula": "LaPdBi", "space_group": "P6_3/mmc", "property": "band gap", "method": {"name": "HSE06, without phonons or spin–orbit coupling, but for the values that name the coupling", "program": "dft", "known_error": "In our tests HSE06 closed several narrow gaps, of up to 0.3 eV, and an optical one of 0.75 eV. A zero can also be false where the real crystal has a lower symmetry."}, "structure": {"cell": {"a": 4.723, "c": 8.166}, "sites": [["La", "2a", 0, 0, 0], ["Pd", "2c", "1/3", "2/3", 0.25], ["Bi", "2d", "1/3", "2/3", 0.75]], "relaxed_in": "r²SCAN+rVV10", "starting_structure": "a calculated one from the Open Quantum Materials Database"}, "values": {"band_gap_eV": 0.0, "band_gap_with_spin_orbit_eV": 0.0}, "measured": ["Measured on LaPdBi (F-43m): band gap 0.05 eV (polycrystal, thermal activation of resistivity above room temperature).", "Measured on LaPdBi (F-43m): band gap 0.05 eV (polycrystal, Arrhenius slope of high-temperature resistivity)."], "ground_state": {"method": "r²SCAN+rVV10", "program": "dft", "energy_above_hull_meV_per_atom": 63, "band_gap_eV": 0.0, "band_gap_with_spin_orbit_eV": 0.0, "magnetic_order": "none"}, "notes_on_the_results": {"notes": ["The valence and conduction bands overlap, by at least 0.61 eV.", "When HSE06 is made self-consistent with spin–orbit coupling, any gap is still under 0.05 eV.", "The remaining notes are on the crystal's structure and ground state.", "The crystal lies 63 meV per atom above another structure of this formula, one from the Materials Project in space group F-43m.", "Spin–orbit coupling takes the ground state's density of states at the Fermi level from 0.12 to 0.15 per eV per atom."]}, "run_times": {"this_property": ["HSE06 single point with band energies (6 atoms, 144 k-points, bands at 4 k-points): 17 s on 16 vCPUs (AMD EPYC).", "HSE06+SOC single point (6 atoms, 144 k-points): 1.7 min on 16 vCPUs (AMD EPYC).", "Together these used 32 vCPU-minutes."]}}